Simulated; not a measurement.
{"film": "amorphous In–Sn–Zn oxide (In:Sn:Zn = 1:1:1)", "defect": "an oxygen vacancy", "series": "Oxygen vacancies in amorphous In–Sn–Zn oxide (In:Sn:Zn = 1:1:1), from site to site", "method": "Plane-wave PAW DFT in our DFT code, at the one k-point (¼, ¼, ¼) and at the film's own fixed lattice. r²SCAN found the structures, with the middle of a smooth cutoff at 330 eV in the searches and then at 540 eV. HSE06, DD-PBE0 and HISS are single points at those structures, at 510 eV. DD-PBE0 has 1/ε∞ = 0.256 of exact exchange, by the film's calculated ε∞, and HISS is a double range-separated hybrid. An even number of electrons was relaxed without spin, and then tested for a lower magnetic state in r²SCAN, but in the hybrids only at saddles with a narrow gap. \"HSE06, relaxed\" is no single point, but has each structure converged again in HSE06. At each charge DFT relaxed starting structures about the site, and for a full shell that stayed there a learned potential proposed more. The lowest form at the site was taken, which needn't be the lowest in the cell. Where hops were searched, it then settled, step by step, into any lower minimum that it reaches with its electrons kept, either over less than 0.2 eV or, if that minimum is no hop away, by a way no higher than its lowest hop. Values are for the settled form unless they say otherwise. A vacancy lies at that O site of the perfect film which is left over when all O are matched to those by the least movement, so it can move while trapped electrons stay on some of the same metals. An ionised one often settles at another site, and its main level then includes that move. Annealing, which wasn't done, would let an ionised one find lower sites and the glass close up further about it, and so raise its levels. Where no other start held two electrons, some moved metals or an O by 1 to 3 Å to make room for them, and how fast such a form arises is unknown. A formation energy has the Fermi level at the conduction edge, counts O from ½O₂ and H from ½H₂ at rest, and has Kumagai and Oba's correction for a charge's images. A level (q/q′) is the Fermi level at which those charges tie. Levels are counted from the same method's conduction edge in the perfect cell, with its atoms at rest, so a negative one is in the gap and a positive one in the band. That edge is at Γ, from a 2×2×2 mesh. Electrons that spread over more than a quarter of the atoms are the band's, and give no value. Atoms' shares and charges, lengths and harmonic wavenumbers are r²SCAN's. A free energy adds the ideal gas and three modes for each atom that comes or goes, and no other change in the film's vibrations or edges. To see whether the glass itself had relaxed, each full shell's form was undone, with any missing O put back in the best of up to 25 holes. A form one hop away wasn't, and may include such a gain. It's the end of one of the lowest few hops, and others may end lower. A metal counts as bonded to O and to H within 2.65 and 2.45 Å for In, 2.6 and 2.35 Å for Sn and 2.5 and 2.25 Å for Zn. A bond to O is broken or made if it passes that by 0.15 Å on both sides. Coordinates are in Å from the O, the vacant site, the H or the middle of two H.", "film's_making": "The film is modelled by 6 cubic and periodic cells of 150 atoms, with no surface and no hydrogen of their own. They're fully oxidised (In at +3, Sn at +4, Zn at +2), so no cation dopes them, and they have no carriers. A learned potential cooled each from a melt, at 30 K/ps from 1,900 to 700 K, at no pressure. Its cations began mixed at random, and cells so small can't show whether they would separate. 1 more of this film's cells was dropped for beginning to crystallise. r²SCAN relaxed the cells to zero pressure, though a cube keeps a shear stress, mostly of 1 to 2 GPa, and aged them: it put a vacancy (neutral, and +2) or a proton at each O, or a hydride beside each metal atom, relaxed, undid that and relaxed again, and kept forms that were over 0.04 eV lower with no O–O or metal–metal bond. A wider search can still find lower ones. A sputtered or ALD film isn't made so, and its structure may differ.", "known_errors": "A random sample of defects was repeated, across some tens of amorphous oxides of In or Sn with various other cations. At the same structures, 34 r²SCAN levels differed in VASP by 0.03 eV, and 70 formation energies by 0.05 (root mean squares; 2 and 4% of the gap). From each method's conduction edge, 136 levels lay on average 0.53 eV higher in r²SCAN than in the RPA with G₀W₀'s edge, and 0.38 higher in HSE06 (20 and 14% of G₀W₀'s gap). DD-PBE0's and HISS's differed from the RPA's by 2 and 4% of it (root mean squares), though their gaps are 19 and 23% wider. None of those was a one-electron level, or that of a hydroxyl's own search. The following tests are of the same methods in amorphous In–Ga–Zn oxides, and not in this film. At 34 sites r²SCAN's search was repeated with twice the effort and another seed. Of their 60 forms, 49 kept their energy within 0.05 eV. Seven came out lower, by up to 0.4 eV (about 30% of r²SCAN's gap), and four higher, by up to 0.75. Forms in five compositions were relaxed again in cells eight times as large, in r²SCAN at the lower cutoff and with no new search. Some bare vacancies then gave their electrons to the band, and fell by 0.4 to 1.5 eV (30% of r²SCAN's gap or more), so the small cell can hold forms that a film wouldn't. They were all three neutral ones whose filled level lay within 0.3 eV of the conduction edge, three of 13 from there to 0.7, and seven of nine at +1 within 0.6, but none of 13 deeper forms. With electrons kept at the defect, 39 levels moved by 0.05 eV (root mean square; 4% of that gap), and 81 formation energies by 0.06, but 20 others, in which more than five atoms move over 0.5 Å, by 0.18 (15%). Where the ionised vacancy barely stays at its site, how far it settles depends on the search. ", "lab_check": "Nothing that this method gives for defects in this film has been checked against measurements. Against six measured amorphous oxides with Sn or Mg, HSE06's gaps were on average 31% too narrow, and HISS's and DD-PBE0's 12 and 15% off (root mean squares). What follows is of the same method in oxides of In, Ga and Zn alone. We found no measured thermodynamic level or formation energy of this defect in an amorphous film, so those and their trends with composition are unchecked. In crystalline ZnO, each method makes the vacancy deep, with no stable +1 charge, as is observed. Its filled level's depth there was 32% (1.0 eV) less than its absorption peak's energy in HSE06, which misses our bar of 0.8 eV, and 9 to 11% less in DD-PBE0 and HISS. With no bar set, 53 neutral vacancies' filled levels in amorphous InGaZnO₄ were compared with the mean optical depths of states in two sorts of transistor, which were put down to vacancies only by comparison with DFT. On average HSE06's were 17 and 31% too shallow, DD-PBE0's 36 and 13% too deep, and HISS's within 15%. HSE06's gap of amorphous InGaZnO₄ is 21% under measured ones, and DD-PBE0's and HISS's are 8 to 9% over.", "cell": {"atoms": "In20 Sn20 Zn20 O90", "side_Å": 12.37, "film's_density_g/cm³": 6.49}, "site": "cell 1, site 119 (InSn2Zn), an O that was chosen at random, apart from its cell's others, but its defect then led to a lower form of the cell, in which it needn't be a typical one", "that_O_in_the_perfect_film": {"its_metals_(and_how_many_O_each_has)": "Sn at 2.03 Å (6 O), Zn at 2.03 Å (4 O), Sn at 2.09 Å (6 O), In at 2.28 Å (5 O)", "Bader_charge_e": -1.32, "electron's_potential_energy_over_the_mean_at_O_eV": -0.32, "atoms_within_3.5_Å_xyz": "O 0.00 0.00 0.00; Sn -0.06 0.52 1.96; Zn -1.17 -0.98 -1.35; Sn -0.29 1.92 -0.77; In 2.25 -0.01 -0.34; O -0.98 0.78 -2.33; O 2.00 0.02 1.78; O 1.67 1.71 -1.23; O 0.24 2.43 1.24; O -2.67 -1.01 -0.07; O -0.54 -1.39 2.46; O -1.99 1.14 2.10; O 2.34 -2.14 -0.29; O -2.34 2.21 -0.46; O -0.86 -2.87 -1.63; Zn 2.06 -2.09 1.79"}, "cell's_gap_eV": {"r²SCAN": 1.2, "HSE06": 2.25, "DD-PBE0": 3.0, "HISS": 3.2, "HSE06, relaxed": 2.31}, "calculated_static_permittivity_in_the_correction": 15.0, "charges": [{"charge": "+2", "starting_structures": "29, of which 11 went to another place or bonding", "film's_change": {"furthest_move": "Zn by 1.72 Å", "move_over_0.5_Å": "5 Zn, 3 In and 7 O", "bonds_broken": "5 In–O and 4 Zn–O", "bonds_made": "5 In–O and 4 Zn–O"}, "atoms_within_3.5_Å_xyz": "O 1.34 -0.33 1.14; Sn -0.03 1.88 -0.82; O -0.47 0.36 -1.98; Zn -1.22 -1.23 -1.31; Sn -0.19 0.50 2.11; O 0.22 2.27 1.18; O 1.96 1.71 -0.92; O -2.59 -1.06 0.01; O -0.75 -1.38 2.50; O -2.14 2.15 -0.63; In 3.01 0.69 0.51; O -2.06 1.13 2.10; Zn 1.80 -2.26 1.38; O 2.46 -2.30 -0.49", "formation_energy_eV": {"r²SCAN": 3.15, "HSE06": 3.27, "DD-PBE0": 3.94, "HISS": 4.22, "HSE06, relaxed": 3.38}, "of_which_the_images'_correction_in_r²SCAN_eV": 0.38, "a_lower_form_one_hop_away": {"hop": "the vacancy moves", "barrier_in_r²SCAN_eV": 0.83, "formation_energy_eV": {"r²SCAN": 2.09, "HSE06": 2.23, "DD-PBE0": 2.91, "HISS": 3.35, "HSE06, relaxed": 2.32}}}, {"charge": "+1", "starting_structures": "5, of which 1 gave electrons to the conduction band", "trapped_electrons": {"of_the_highest_filled_level": "Sn with 5 O has 19% (and gains 0.39 e), Sn with 5 O has 12% (and gains 0.27 e)", "closest_of_those_metals": "Sn–Sn at 2.95 Å, against 3.08 in the perfect film"}, "film's_change": {"furthest_move": "In by 1.52 Å", "move_over_0.5_Å": "2 In and 2 O", "bonds_broken": "2 In–O and 1 Zn–O", "bonds_made": "1 In–O"}, "trapped_electrons'_Kohn–Sham_level_eV": {"r²SCAN": -0.53, "HSE06": -1.07, "DD-PBE0": -1.78, "HISS": -1.69, "HSE06, relaxed": -1.08}, "formation_energy_eV": {"r²SCAN": 3.35, "HSE06": 3.37, "DD-PBE0": 3.73, "HISS": 4.18, "HSE06, relaxed": 3.42}, "of_which_the_images'_correction_in_r²SCAN_eV": 0.1}, {"charge": "0", "starting_structures": "34, of which 6 gave electrons to the conduction band", "trapped_electrons": {"of_the_highest_filled_level": "Sn with 5 O has 18% (and gains 0.63 e), Sn with 5 O has 13% (and gains 0.46 e)", "closest_of_those_metals": "Sn–Sn at 2.74 Å, against 3.08 in the perfect film"}, "film's_change": {"furthest_move": "In by 1.53 Å", "move_over_0.5_Å": "2 In and 2 O", "bonds_broken": "2 In–O and 1 Zn–O", "bonds_made": "1 In–O"}, "atoms_within_3.5_Å_xyz": "Sn -0.12 0.50 1.82; Sn -0.15 1.80 -0.59; Zn -1.21 -1.09 -1.44; O -0.75 0.62 -2.16; O 1.88 1.62 -0.97; O 1.95 -0.10 1.85; O -2.56 -1.04 -0.04; O -0.51 -1.44 2.39; O 0.38 2.54 1.42; O -2.31 2.18 -0.47; O -2.04 1.23 2.19; O 2.37 -2.19 -0.33; Zn 1.90 -2.13 1.63; In 3.11 0.95 0.51; O -0.84 -2.95 -1.65", "trapped_electrons'_Kohn–Sham_level_eV": {"r²SCAN": -0.4, "HSE06": -0.94, "DD-PBE0": -1.63, "HISS": -1.46, "HSE06, relaxed": -1.05}, "formation_energy_eV": {"r²SCAN": 3.26, "HSE06": 3.04, "DD-PBE0": 3.07, "HISS": 3.47, "HSE06, relaxed": 3.04}}], "level_(+2/0)_from_the_conduction_edge_eV": {"r²SCAN": 0.05, "HSE06": -0.11, "DD-PBE0": -0.44, "HISS": -0.37, "HSE06, relaxed": -0.17}, "that_level_with_the_lower_forms_one_hop_away_eV": {"r²SCAN": 0.58, "HSE06": 0.4, "DD-PBE0": 0.08, "HISS": 0.06, "HSE06, relaxed": 0.36}, "stable_charge_at_the_conduction_edge,_before_any_hop": {"r²SCAN": "+2", "HSE06": "0", "DD-PBE0": "0", "HISS": "0", "HSE06, relaxed": "0"}, "those_methods_agree_on_it": false, "levels_with_every_charge_at_the_chosen_site_eV": {"(+2/+1)": {"r²SCAN": 0.2, "HSE06": 0.1, "DD-PBE0": -0.21, "HISS": -0.04, "HSE06, relaxed": 0.03}, "(+1/0)": {"r²SCAN": -0.1, "HSE06": -0.33, "DD-PBE0": -0.66, "HISS": -0.71, "HSE06, relaxed": -0.38}}, "correlation_energy_U_there,_the_second_electron's_level_less_the_first's_eV": {"r²SCAN": -0.3, "HSE06": -0.43, "DD-PBE0": -0.45, "HISS": -0.68, "HSE06, relaxed": -0.42}, "repeats": [{"method": "Exact exchange with RPA correlation in our DFT code, on r²SCAN's orbitals, with a screening cutoff of 200 eV and at the same k-point and structures. The program warns of so coarse a mesh, but in one InGaZnO₄ cell a 2×2×2 one moved a level and two barriers by under 0.01 eV (about 1% of a barrier). The gap and the edge are G₀W₀'s, on r²SCAN, with a 2×2×2 mesh and a screening cutoff of 100 eV, and the images' correction is r²SCAN's.", "cell's_gap_eV": 2.55, "level_(+2/0)_from_the_conduction_edge_eV": -0.49}], "notes": ["Adding this defect and undoing it lowered the cell by 0.15 eV in r²SCAN, so the search began again from the lower cell, in which the chosen O may have moved, and all values are counted from that.", "At charge +2, the film doesn't go back once the defect is undone, but in r²SCAN stays 0.16 eV over where it began.", "At charge +1, in r²SCAN, the highest filled level lies over the conduction edge or within 0.6 eV of it, so in a larger cell the band may take its electrons.", "At charge 0, the film doesn't go back once the defect is undone, but in r²SCAN stays 0.12 eV over where it began.", "In HSE06, DD-PBE0, HISS and relaxed HSE06, the other charge is the stable one after that hop."], "note_on_the_runs": "A run of rough relaxations has up to four, with the time of all and the steps of the longest.", "run_times": ["rough r²SCAN relaxations of a search, in our DFT code, 68 runs (149 to 150 atoms): 54 to 1,862 s each on 4 vCPUs (AMD EPYC, Intel Xeon).", "relaxations with a learned potential, and not DFT, 4 runs (149 atoms): 5 to 7 s each on one shared H100.", "r²SCAN relaxation and single point, in our DFT code, 7 runs (149 to 150 atoms): 265 to 512 s each on 8 vCPUs (AMD EPYC, Intel Xeon).", "single points in HSE06, DD-PBE0, HISS, with the search for lower states, in our DFT code, 4 runs (149 to 150 atoms): 43 to 150 s each on one H100.", "HSE06 relaxation and single point, in our DFT code, 4 runs (149 to 150 atoms): 26 to 68 s each on one H100.", "the molecule O₂ in each method, in our DFT code (2 atoms): 66 s on one H200.", "r²SCAN force constants by finite differences, in our DFT code (150 atoms): 451 s on 8 vCPUs (Intel Xeon).", "single point with r²SCAN, then GW, in our DFT code (150 atoms): 35 s on one H100.", "single point with r²SCAN, then the RPA, in our DFT code, 2 runs (149 atoms): 78 to 80 s each on one H100.", "single points in r²SCAN, HSE06, DD-PBE0, HISS, with the search for lower states, in our DFT code (150 atoms): 106 s on one H100.", "single points in HSE06, with the search for lower states, in our DFT code (150 atoms): 36 s on one H100."]}